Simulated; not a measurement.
{"formula": "YAg3Sc2Se6", "space_group": "C2/m", "property": "Bader charges", "method": {"name": "r²SCAN, with Bader's analysis of the density", "program": "our DFT code", "known_error": "In our tests on over 100 crystals, our DFT code's and VASP's mean charges of an element differed by 0.01 e in the median, and by about 0.3 e at most, in perchlorates, where our DFT code's match a calculation with all the electrons."}, "notes": ["A Bader charge is not an oxidation state: in a salt it's usually smaller, and in an alloy it also counts how the atoms share the space.", "Our own script averages the atoms' charges, and gives any maximum of the density on a bond between two like atoms of a non-metal or metalloid to those atoms.", "The remaining notes are on the crystal's structure and ground state.", "r²SCAN puts Cu's and Ag's filled d levels too high, so such a compound's gap is typically 0.6 to 1.1 eV too narrow, and can close."], "values": {"mean_charges_e": {"Ag": 0.45, "Y": 1.96, "Sc": 1.81, "Se": -1.16}, "mean_basin_volumes_Å3": {"Ag": 19.6, "Y": 15.0, "Sc": 11.0, "Se": 29.5}}, "structure": {"cell": {"a": 6.938, "b": 12.028, "c": 6.929, "beta": 109.3}, "sites": [["Ag", "2a", 0, 0, 0], ["Ag", "4g", 0, 0.3396, 0], ["Y", "2d", 0, 0.5, 0.5], ["Sc", "4h", 0, 0.1681, 0.5], ["Se", "4i", 0.2307, 0, 0.7355], ["Se", "8j", 0.249, 0.1733, 0.2651]], "relaxed_in": "r²SCAN", "starting_structure": "a calculated one from the Alexandria database"}, "ground_state": {"method": "r²SCAN", "program": "our DFT code", "energy_above_hull_meV_per_atom": 42, "magnetic_order": "none"}, "run_times": {"this_property": ["Our DFT code, r²SCAN single point with Bader charges (12 atoms, 135 k-points): 30 s on 4 vCPUs (AMD EPYC)."]}}